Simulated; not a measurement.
{"material": "Ga(010) on Si-ended Ti₃SiC₂(0001) (312 MAX structure)", "family": "metal films on conducting carbides and nitrides", "design": {"metal": "Ga(010)", "substrate": "Ti3SiC2(0001):Si"}, "interface": "Ga(010) on Si-ended Ti₃SiC₂(0001) (312 MAX structure)", "metal_structure": "α-gallium", "model": "A clean film on a clean face, at 0 K. It is strained to a common cell with at least six of its atoms to a layer, and never to a smaller one or a multiple of that, even where the two lattices match, so it usually meets the face at many different sites. The work of adhesion is the work to part them, or twice the metal's surface energy if that is less. The contact angle follows from it by the Young–Dupré equation.", "method": "r²SCAN+rVV10 with PAW at 450 eV, in the DFT code. The learned potential PET-MAD searched for the face's reconstruction and the film's placing, and DFT relaxed the lowest that it found, with the ceramic's lower half held and the film's outer layers rigid. There is no dipole correction. Each material's crystal and surface energy, and an insulator's band edges, were calculated once beforehand, and aren't among this design's timed runs.", "check_against_measurements": {"summary": "The work of adhesion was compared with published wetting, mostly read at second hand (Samsonov 1980, Xiao 1996, Nicholas 1998, Frage 2002, and others). Nearly all is of liquid drops, whose works were divided by 0.78, the median ratio of the liquids' measured tensions to the calculated surface energies. Only six pairs on these crystals were scored, too few for a verdict. Changes between Ag, Cu, Co and Ni on TiN were 0.89 J/m² off, against 1.68 for predicting none. The one change of substrate was 2.7 J/m² off, against a single doubtful angle for Co on ZrN, so the least change is supported only for a change of metal. On TiN and TiC, Ag, Cu, Co and Sn came out 0.5 to 1.2 J/m² too high. Pairs that reacted in the laboratory or were disputed were left out, though some are allowed here, such as Co on TiC. The angle was not scored, and the height is unchecked. Those six are all on the rock salt structure. Two that were found later, Cu on Mo₂C and Ag on Ti₂SnC, were missed by 0.1 and 0.2 J/m². The second was calculated to wet fully, so its value is just twice silver's surface energy. The other structures are unchecked, as are films of Sb, Bi and compounds.", "properties": {"work of adhesion": {"bar": "missed, with an error in a change of 1.30 J/m² where at most 0.45 was allowed, on 4 independent changes where 8 were needed", "least_change_taken_as_resolved": "1.5 J/m²"}}}, "warnings": ["This face's ending names its highest atoms, or an ionic crystal's highest cation, which needn't make up its whole outer plane."], "caution": "Some of these results are doubtful; see the notes after them.", "work_of_adhesion_J_per_m2": 2.23, "work_to_part_J_per_m2": 2.23, "work_to_part_before_sides_relax_J_per_m2": 2.68, "work_to_part_by_PET_MAD_J_per_m2": 2.4, "given_back_as_sides_relax_J_per_m2": {"film": 0.15, "ceramic": 0.3}, "contact_angle_degrees": 47, "metal_surface_energy_J_per_m2": 1.32, "ceramic_surface_energy_mean_of_both_faces_J_per_m2": 3.21, "first_layer_above_highest_ceramic_atom_angstrom": 2.23, "first_layer_to_nearest_ceramic_atom": {"Ga–Ti": {"least_angstrom": 4.18, "mean_angstrom": 4.54, "film_atoms": 10, "film_atoms_near_the_least": 4, "near_means_within_angstrom": 0.35}, "Ga–C": {"least_angstrom": 5.42, "mean_angstrom": 5.59, "film_atoms": 10, "film_atoms_near_the_least": 10, "near_means_within_angstrom": 0.35}, "Ga–Si": {"least_angstrom": 2.41, "mean_angstrom": 2.46, "film_atoms": 10, "film_atoms_near_the_least": 10, "near_means_within_angstrom": 0.35}}, "in_the_top_angstrom_of_a_cell_of_the_bare_face": "1 Si", "area_angstrom2": 97.4, "film_principal_strains": [0.0056, -0.0329], "angle_as_laid_between_film_shortest_in_plane_bond_and_face_shortest_repeat_degrees": 12.0, "k_mesh": [4, 2, 1], "crystals": ["Ti₃SiC₂ is indexed in P63/mmc, with a = 3.062 Å, c = 17.650 Å, as DFT relaxed it. It started from the Crystallography Open Database's entry 9009647, which PET-MAD relaxed first.", "Ga is indexed in Cmce, with a = 4.461 Å, b = 7.564 Å, c = 4.491 Å, as DFT relaxed it."], "structure_relaxed_by_PET_MAD": {"cell_angstrom": [[-3.062, 5.303, 0.0], [-15.308, -5.303, 0.0], [0.0, 0.0, 38.077]], "elements": ["Ti", "Ti", "Ti", "Ti", "Ti", "Ti", "Ti", "Ti", "Ti", "Ti", "Ti", "Ti", "C", "C", "C", "C", "C", "C", "C", "C", "C", "C", "C", "C", "Ti", "Ti", "Ti", "Ti", "Ti", "Ti", "Ti", "Ti", "Ti", "Ti", "Ti", "Ti", "C", "C", "C", "C", "C", "C", "C", "C", "C", "C", "C", "C", "Ti", "Ti", "Ti", "Ti", "Ti", "Ti", "Ti", "Ti", "Ti", "Ti", "Ti", "Ti", "Si", "Si", "Si", "Si", "Si", "Si", "Si", "Si", "Si", "Si", "Si", "Si", "Ti", "Ti", "Ti", "Ti", "Ti", "Ti", "Ti", "Ti", "Ti", "Ti", "Ti", "Ti", "C", "C", "C", "C", "C", "C", "C", "C", "C", "C", "C", "C", "Ti", "Ti", "Ti", "Ti", "Ti", "Ti", "Ti", "Ti", "Ti", "Ti", "Ti", "Ti", "C", "C", "C", "C", "C", "C", "C", "C", "C", "C", "C", "C", "Ti", "Ti", "Ti", "Ti", "Ti", "Ti", "Ti", "Ti", "Ti", "Ti", "Ti", "Ti", "Si", "Si", "Si", "Si", "Si", "Si", "Si", "Si", "Si", "Si", "Si", "Si", "Ga", "Ga", "Ga", "Ga", "Ga", "Ga", "Ga", "Ga", "Ga", "Ga", "Ga", "Ga", "Ga", "Ga", "Ga", "Ga", "Ga", "Ga", "Ga", "Ga", "Ga", "Ga", "Ga", "Ga", "Ga", "Ga", "Ga", "Ga", "Ga", "Ga", "Ga", "Ga", "Ga", "Ga", "Ga", "Ga", "Ga", "Ga", "Ga", "Ga", "Ga", "Ga", "Ga", "Ga", "Ga", "Ga", "Ga", "Ga", "Ga", "Ga", "Ga", "Ga", "Ga", "Ga", "Ga", "Ga", "Ga", "Ga", "Ga", "Ga"], "positions_angstrom": [[-10.714, -0.883, 5.5], [-13.776, -0.883, 5.5], [-16.837, -0.883, 5.5], [-3.06, 1.769, 5.5], [-6.122, 1.769, 5.5], [-9.184, 1.769, 5.5], [-12.245, 1.769, 5.5], [-12.245, -3.534, 5.5], [-15.306, -3.534, 5.5], [-4.591, 4.42, 5.5], [-4.591, -0.883, 5.5], [-7.653, -0.883, 5.5], [-9.184, -1.767, 6.531], [-12.245, -1.767, 6.531], [-15.307, -1.767, 6.531], [-1.53, 0.885, 6.531], [-4.591, 0.885, 6.531], [-7.653, 0.885, 6.531], [-10.714, 0.885, 6.531], [-13.776, 0.885, 6.531], [-13.776, -4.418, 6.531], [-3.061, 3.536, 6.531], [-6.122, 3.536, 6.531], [-6.122, -1.767, 6.531], [-7.653, -2.651, 7.865], [-10.715, -2.651, 7.865], [-13.776, -2.651, 7.865], [-15.307, -5.302, 7.865], [-3.061, 0.001, 7.865], [-6.122, 0.001, 7.865], [-9.184, 0.001, 7.865], [-12.245, 0.001, 7.865], [-15.307, 0.001, 7.865], [-16.838, -2.651, 7.865], [-4.592, 2.652, 7.865], [-7.653, 2.652, 7.865], [-10.715, -0.883, 9.128], [-13.776, -0.883, 9.128], [-16.838, -0.883, 9.128], [-3.061, 1.768, 9.128], [-6.123, 1.768, 9.128], [-9.184, 1.768, 9.128], [-12.246, 1.768, 9.128], [-12.246, -3.534, 9.128], [-15.307, -3.534, 9.128], [-4.592, 4.42, 9.128], [-4.592, -0.883, 9.128], [-7.653, -0.883, 9.128], [-9.184, -1.767, 10.231], [-12.246, -1.767, 10.231], [-15.308, -1.767, 10.231], [-1.531, 0.884, 10.231], [-4.592, 0.884, 10.231], [-7.654, 0.884, 10.231], [-10.715, 0.884, 10.231], [-13.777, 0.884, 10.231], [-13.777, -4.418, 10.231], [-3.061, 3.536, 10.231], [-6.123, 3.536, 10.231], [-6.123, -1.767, 10.231], [-7.654, -2.651, 12.272], [-10.715, -2.651, 12.272], [-13.777, -2.651, 12.272], [0.0, 0.0, 12.272], [-3.062, 0.0, 12.272], [-6.123, 0.0, 12.272], [-9.185, -0.0, 12.272], [-12.246, 0.0, 12.272], [-15.308, -0.0, 12.272], [-1.531, 2.651, 12.272], [-4.592, 2.651, 12.272], [-7.654, 2.651, 12.272], [-9.178, -1.766, 14.315], [-12.232, -1.762, 14.302], [-15.298, -1.767, 14.291], [-1.531, 0.881, 14.294], [-4.598, 0.879, 14.309], [-7.652, 0.885, 14.319], [-10.707, 0.887, 14.317], [-13.765, 0.887, 14.301], [-13.769, -4.419, 14.293], [-3.062, 3.531, 14.294], [-6.129, 3.53, 14.309], [-6.122, -1.769, 14.317], [-10.706, -0.884, 15.422], [-13.767, -0.884, 15.403], [-16.829, -0.887, 15.394], [-3.063, 1.762, 15.404], [-6.129, 1.762, 15.427], [-9.18, 1.768, 15.436], [-12.236, 1.768, 15.423], [-12.235, -3.535, 15.403], [-15.299, -3.538, 15.394], [-4.594, 4.412, 15.403], [-4.598, -0.893, 15.426], [-7.651, -0.885, 15.432], [-7.646, -2.639, 16.741], [-10.715, -2.664, 16.71], [-13.755, -2.648, 16.692], [0.008, -0.011, 16.68], [-3.064, -0.012, 16.7], [-6.13, -0.012, 16.736], [-9.169, 0.0, 16.729], [-12.25, 0.001, 16.709], [-15.295, 0.005, 16.707], [-1.522, 2.654, 16.666], [-4.599, 2.654, 16.703], [-7.662, 2.653, 16.747], [-9.175, -1.772, 18.038], [-12.25, -1.791, 17.988], [-15.292, -1.746, 17.967], [-1.51, 0.858, 17.944], [-4.593, 0.888, 17.986], [-7.651, 0.866, 18.052], [-10.715, 0.894, 18.016], [-13.785, 0.879, 18.003], [-13.755, -4.433, 17.981], [-3.059, 3.529, 17.969], [-6.122, 3.552, 18.044], [-6.113, -1.764, 18.064], [-10.718, -0.894, 19.039], [-13.765, -0.884, 19.134], [-16.86, -0.906, 19.088], [-3.012, 1.766, 19.033], [-6.104, 1.776, 19.092], [-9.182, 1.752, 19.156], [-12.259, 1.764, 19.102], [-12.264, -3.55, 19.172], [-15.287, -3.52, 19.002], [-4.558, 4.403, 19.122], [-4.556, -0.82, 19.152], [-7.638, -0.885, 19.223], [-7.6, -3.278, 21.254], [-11.394, -2.099, 21.241], [-14.006, -2.664, 21.158], [-0.106, 0.34, 21.131], [-2.696, 0.18, 21.179], [-6.327, 0.319, 21.225], [-9.478, -0.238, 21.2], [-13.491, 0.992, 21.29], [-15.361, -0.521, 21.191], [-1.513, 2.453, 21.063], [-4.48, 2.046, 21.151], [-8.562, 3.337, 21.264], [-9.962, 6.218, 23.528], [-5.756, 5.108, 23.581], [-19.666, 3.814, 23.197], [-15.575, 3.226, 23.459], [-11.235, 2.149, 23.598], [-12.129, 4.595, 23.544], [-7.838, 3.356, 23.557], [-6.696, 7.599, 23.451], [-17.553, 1.09, 23.319], [-16.382, 5.709, 23.638], [-7.858, 5.648, 25.007], [-3.457, 4.493, 24.894], [-17.703, 3.756, 24.972], [-13.428, 2.717, 25.031], [-12.13, 6.824, 25.031], [-9.953, 4.024, 25.018], [-8.737, 8.155, 25.012], [-19.672, 1.72, 24.935], [-15.528, 1.025, 24.93], [-14.217, 5.219, 25.006], [-10.634, 4.166, 27.371], [-9.409, 8.409, 27.371], [-5.123, 7.348, 27.371], [-16.144, 0.985, 27.371], [-14.92, 5.227, 27.371], [-11.436, 6.638, 27.371], [-7.149, 5.577, 27.371], [-21.232, 4.516, 27.371], [-16.946, 3.456, 27.371], [-12.66, 2.395, 27.371], [-8.49, 3.636, 28.796], [-7.266, 7.878, 28.796], [-18.287, 1.515, 28.796], [-17.063, 5.757, 28.796], [-12.777, 4.697, 28.796], [-9.292, 6.107, 28.796], [-5.006, 5.047, 28.796], [-19.089, 3.986, 28.796], [-14.803, 2.926, 28.796], [-13.579, 7.168, 28.796], [-10.021, 6.288, 31.152], [-5.735, 5.227, 31.152], [-19.818, 4.166, 31.152], [-15.532, 3.106, 31.152], [-11.246, 2.045, 31.152], [-12.048, 4.516, 31.152], [-7.762, 3.456, 31.152], [-6.537, 7.698, 31.152], [-17.559, 1.335, 31.152], [-16.334, 5.577, 31.152], [-7.878, 5.757, 32.577], [-3.592, 4.697, 32.577], [-17.675, 3.636, 32.577], [-13.389, 2.576, 32.577], [-12.164, 6.818, 32.577], [-9.905, 3.986, 32.577], [-8.68, 8.228, 32.577], [-19.702, 1.865, 32.577], [-15.416, 0.804, 32.577], [-14.191, 5.047, 32.577]]}, "structure_relaxed_by_DFT": {"cell_angstrom": [[-3.062, 5.303, 0.0], [-15.308, -5.303, 0.0], [0.0, 0.0, 38.077]], "elements": ["Ti", "Ti", "Ti", "Ti", "Ti", "Ti", "Ti", "Ti", "Ti", "Ti", "Ti", "Ti", "C", "C", "C", "C", "C", "C", "C", "C", "C", "C", "C", "C", "Ti", "Ti", "Ti", "Ti", "Ti", "Ti", "Ti", "Ti", "Ti", "Ti", "Ti", "Ti", "C", "C", "C", "C", "C", "C", "C", "C", "C", "C", "C", "C", "Ti", "Ti", "Ti", "Ti", "Ti", "Ti", "Ti", "Ti", "Ti", "Ti", "Ti", "Ti", "Si", "Si", "Si", "Si", "Si", "Si", "Si", "Si", "Si", "Si", "Si", "Si", "Ti", "Ti", "Ti", "Ti", "Ti", "Ti", "Ti", "Ti", "Ti", "Ti", "Ti", "Ti", "C", "C", "C", "C", "C", "C", "C", "C", "C", "C", "C", "C", "Ti", "Ti", "Ti", "Ti", "Ti", "Ti", "Ti", "Ti", "Ti", "Ti", "Ti", "Ti", "C", "C", "C", "C", "C", "C", "C", "C", "C", "C", "C", "C", "Ti", "Ti", "Ti", "Ti", "Ti", "Ti", "Ti", "Ti", "Ti", "Ti", "Ti", "Ti", "Si", "Si", "Si", "Si", "Si", "Si", "Si", "Si", "Si", "Si", "Si", "Si", "Ga", "Ga", "Ga", "Ga", "Ga", "Ga", "Ga", "Ga", "Ga", "Ga", "Ga", "Ga", "Ga", "Ga", "Ga", "Ga", "Ga", "Ga", "Ga", "Ga", "Ga", "Ga", "Ga", "Ga", "Ga", "Ga", "Ga", "Ga", "Ga", "Ga", "Ga", "Ga", "Ga", "Ga", "Ga", "Ga", "Ga", "Ga", "Ga", "Ga", "Ga", "Ga", "Ga", "Ga", "Ga", "Ga", "Ga", "Ga", "Ga", "Ga", "Ga", "Ga", "Ga", "Ga", "Ga", "Ga", "Ga", "Ga", "Ga", "Ga"], "positions_angstrom": [[-10.714, -0.883, 5.5], [-13.776, -0.883, 5.5], [-16.837, -0.883, 5.5], [-3.06, 1.769, 5.5], [-6.122, 1.769, 5.5], [-9.184, 1.769, 5.5], [-12.245, 1.769, 5.5], [-12.245, -3.534, 5.5], [-15.306, -3.534, 5.5], [-4.591, 4.42, 5.5], [-4.591, -0.883, 5.5], [-7.653, -0.883, 5.5], [-9.184, -1.767, 6.531], [-12.245, -1.767, 6.531], [-15.307, -1.767, 6.531], [-1.53, 0.885, 6.531], [-4.591, 0.885, 6.531], [-7.653, 0.885, 6.531], [-10.714, 0.885, 6.531], [-13.776, 0.885, 6.531], [-13.776, -4.418, 6.531], [-3.061, 3.536, 6.531], [-6.122, 3.536, 6.531], [-6.122, -1.767, 6.531], [-7.653, -2.651, 7.865], [-10.715, -2.651, 7.865], [-13.776, -2.651, 7.865], [-15.307, -5.302, 7.865], [-3.061, 0.001, 7.865], [-6.122, 0.001, 7.865], [-9.184, 0.001, 7.865], [-12.245, 0.001, 7.865], [-15.307, 0.001, 7.865], [-16.838, -2.651, 7.865], [-4.592, 2.652, 7.865], [-7.653, 2.652, 7.865], [-10.715, -0.883, 9.128], [-13.776, -0.883, 9.128], [-16.838, -0.883, 9.128], [-3.061, 1.768, 9.128], [-6.123, 1.768, 9.128], [-9.184, 1.768, 9.128], [-12.246, 1.768, 9.128], [-12.246, -3.534, 9.128], [-15.307, -3.534, 9.128], [-4.592, 4.42, 9.128], [-4.592, -0.883, 9.128], [-7.653, -0.883, 9.128], [-9.184, -1.767, 10.231], [-12.246, -1.767, 10.231], [-15.308, -1.767, 10.231], [-1.531, 0.884, 10.231], [-4.592, 0.884, 10.231], [-7.654, 0.884, 10.231], [-10.715, 0.884, 10.231], [-13.777, 0.884, 10.231], [-13.777, -4.418, 10.231], [-3.061, 3.536, 10.231], [-6.123, 3.536, 10.231], [-6.123, -1.767, 10.231], [-7.654, -2.651, 12.272], [-10.715, -2.651, 12.272], [-13.777, -2.651, 12.272], [0.0, 0.0, 12.272], [-3.062, 0.0, 12.272], [-6.123, 0.0, 12.272], [-9.185, 0.0, 12.272], [-12.246, 0.0, 12.272], [-15.308, 0.0, 12.272], [-1.531, 2.651, 12.272], [-4.592, 2.651, 12.272], [-7.654, 2.651, 12.272], [-9.182, -1.758, 14.308], [-12.24, -1.756, 14.292], [-15.305, -1.759, 14.283], [-1.538, 0.886, 14.285], [-4.603, 0.885, 14.301], [-7.657, 0.889, 14.312], [-10.711, 0.895, 14.308], [-13.773, 0.894, 14.292], [-13.776, -4.411, 14.284], [-3.068, 3.538, 14.284], [-6.134, 3.537, 14.301], [-6.128, -1.763, 14.312], [-10.712, -0.873, 15.411], [-13.775, -0.871, 15.394], [-16.838, -0.876, 15.389], [-3.068, 1.774, 15.394], [-6.131, 1.772, 15.418], [-9.186, 1.778, 15.428], [-12.242, 1.779, 15.415], [-12.244, -3.523, 15.396], [-15.307, -3.527, 15.384], [-4.599, 4.424, 15.397], [-4.6, -0.881, 15.419], [-7.655, -0.875, 15.426], [-7.651, -2.635, 16.71], [-10.72, -2.644, 16.68], [-13.769, -2.638, 16.66], [-0.004, 0.007, 16.655], [-3.063, 0.002, 16.674], [-6.132, 0.005, 16.705], [-9.179, 0.01, 16.699], [-12.25, 0.016, 16.678], [-15.31, 0.012, 16.668], [-1.533, 2.663, 16.64], [-4.6, 2.661, 16.669], [-7.662, 2.664, 16.707], [-9.193, -1.749, 17.996], [-12.256, -1.768, 17.948], [-15.31, -1.735, 17.923], [-1.521, 0.878, 17.923], [-4.608, 0.904, 17.952], [-7.653, 0.885, 18.005], [-10.723, 0.901, 17.987], [-13.785, 0.891, 17.961], [-13.778, -4.407, 17.951], [-3.062, 3.536, 17.942], [-6.128, 3.56, 18.002], [-6.123, -1.759, 18.017], [-10.727, -0.884, 19.032], [-13.773, -0.874, 19.05], [-16.866, -0.885, 19.033], [-3.036, 1.769, 18.995], [-6.109, 1.792, 19.062], [-9.184, 1.752, 19.108], [-12.271, 1.786, 19.07], [-12.263, -3.534, 19.089], [-15.303, -3.49, 18.984], [-4.572, 4.417, 19.078], [-4.584, -0.826, 19.099], [-7.65, -0.869, 19.148], [-7.607, -3.288, 21.192], [-11.268, -2.222, 21.176], [-13.84, -2.741, 21.092], [-0.206, 0.411, 21.119], [-2.796, 0.077, 21.118], [-6.332, 0.324, 21.165], [-9.363, -0.29, 21.138], [-13.388, 0.81, 21.204], [-15.34, -0.68, 21.141], [-1.638, 2.521, 21.015], [-4.489, 2.187, 21.099], [-8.513, 3.31, 21.211], [-9.98, 6.169, 23.486], [-5.797, 5.118, 23.547], [-19.713, 3.832, 23.171], [-15.6, 3.11, 23.352], [-11.24, 2.086, 23.544], [-12.121, 4.544, 23.502], [-7.825, 3.304, 23.521], [-6.695, 7.594, 23.414], [-17.582, 1.082, 23.318], [-16.348, 5.61, 23.578], [-7.895, 5.632, 24.98], [-3.498, 4.492, 24.882], [-17.717, 3.696, 24.924], [-13.437, 2.636, 24.968], [-12.167, 6.784, 24.994], [-9.939, 3.989, 24.976], [-8.719, 8.15, 24.971], [-19.673, 1.709, 24.905], [-15.508, 0.93, 24.89], [-14.21, 5.13, 24.964], [-10.629, 4.163, 27.333], [-9.404, 8.405, 27.333], [-5.118, 7.345, 27.333], [-16.14, 0.981, 27.333], [-14.915, 5.224, 27.333], [-11.431, 6.634, 27.333], [-7.145, 5.574, 27.333], [-21.228, 4.513, 27.333], [-16.942, 3.452, 27.333], [-12.656, 2.392, 27.333], [-8.486, 3.633, 28.758], [-7.261, 7.875, 28.758], [-18.283, 1.512, 28.758], [-17.058, 5.754, 28.758], [-12.772, 4.693, 28.758], [-9.288, 6.104, 28.758], [-5.002, 5.043, 28.758], [-19.085, 3.983, 28.758], [-14.799, 2.922, 28.758], [-13.574, 7.164, 28.758], [-10.017, 6.284, 31.114], [-5.73, 5.224, 31.114], [-19.814, 4.163, 31.114], [-15.527, 3.102, 31.114], [-11.241, 2.042, 31.114], [-12.043, 4.513, 31.114], [-7.757, 3.452, 31.114], [-6.532, 7.695, 31.114], [-17.554, 1.331, 31.114], [-16.329, 5.574, 31.114], [-7.874, 5.754, 32.539], [-3.587, 4.693, 32.539], [-17.67, 3.633, 32.539], [-13.384, 2.572, 32.539], [-12.16, 6.814, 32.539], [-9.9, 3.983, 32.539], [-8.676, 8.225, 32.539], [-19.697, 1.862, 32.539], [-15.411, 0.801, 32.539], [-14.186, 5.043, 32.539]]}, "notes_on_the_results": {"warnings": ["Ga(010) is a costly face of α-Ga (1.32 J/m², against 0.75 for (100) by the same method), so it overstates how strongly gallium can hold."]}, "run_times": ["search of a film's placings with PET-MAD (204 atoms): 124 s on 16 vCPUs (Intel Xeon).", "r²SCAN+rVV10 relaxation of a slab, 5 runs (60 to 204 atoms): 36 to 4,865 s each on 16 vCPUs (AMD EPYC, Intel Xeon)."]}